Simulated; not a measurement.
{"formula": "CaCu3Al2", "space_group": "P6/mmm", "property": "orbital make-up of the electronic states", "method": {"name": "r²SCAN, with Löwdin's projections of the states", "program": "our DFT code", "known_error": "In our tests on 61 crystals, our DFT code and VASP agreed within 0.05 eV on a centre and 1 point on a share nine times in ten, but another choice of orbitals often changes a share by 10 to 60% of itself, and typically moves a centre by 0.1 eV, or by 0.3 for an early metal's d and 0.7 for a metal's p."}, "notes": ["Our DFT code projects the states on free atoms' orbitals, made orthogonal by Löwdin's method, and our own script averages over energy, so counts and shares are approximate.", "A shell's centre is the mean energy of the middle 80% of its filled states, over all its element's atoms, and its marks are the means around their 10% and 90% points. Its count includes its share of the bonds, so a formally empty shell has one too.", "Energies are from the Fermi level, and states are counted down to −12 eV, or −17 for Al 3p. A shell may have gaps between its marks, so its centre is a mean and needn't be a level. Weight in a distant band can pull a mark far out, and the centre too.", "Densities of states are of both spins, and are converged to about 5%, except beside narrow peaks and in dips. Those at the Fermi level are averaged over about 0.1 eV, so beside a steep edge they take in its tail.", "The rest of the states lies in shells that aren't named, such as most elements' outer s, or in no orbital, as between the atoms. Most metals' empty p shells aren't projected on, so their neighbours' counts and shares take in part of that weight.", "The empty d shell of Ca is projected on for the shares, and not for the counts.", "The d shell of Ca is wide enough to take in part of the neighbours' states, so its weight at the Fermi level can be too high."], "caution": "The crystal's structure or ground state is in some doubt; see the notes after the results.", "structure": {"cell": {"a": 5.279, "c": 3.992}, "sites": [["Ca", "1a", 0, 0, 0], ["Cu", "3g", 0.5, 0, 0.5], ["Al", "2c", "1/3", "2/3", 0]], "relaxed_in": "r²SCAN", "starting_structure": "a calculated one from the Open Quantum Materials Database"}, "values": {"filled_shells": {"Cu 3d": {"electrons_per_atom": 9.7, "centre_eV": -3.42, "lower_mark_eV": -4.4, "upper_mark_eV": -2.5}, "Al 3p": {"electrons_per_atom": 2.8, "centre_eV": -3.2, "lower_mark_eV": -6.6, "upper_mark_eV": -0.6}}, "states_at_the_fermi_level_per_eV_per_atom": 0.35, "mean_states_per_eV_per_atom_in_ranges_from_the_fermi_level": {"−1.5 to 0 eV": 0.38, "−0.3 to 0 eV": 0.4, "0 to 0.3 eV": 0.41, "0 to 1.5 eV": 0.3}, "shares_at_the_fermi_level_percent": {"Al 3p": 39, "Ca 3d": 24, "Cu 3d": 11, "the rest": 27}, "states_at_the_fermi_level_per_eV_per_atom_of_its_element": {"Ca 3d": 0.49, "Cu 3d": 0.078, "Al 3p": 0.4}}, "ground_state": {"method": "r²SCAN", "program": "our DFT code", "energy_above_hull_meV_per_atom": 24, "magnetic_order": "none"}, "notes_on_the_results": {"notes": ["Within 1.5 eV of the Fermi level the density of states, per eV and atom and averaged over about 0.1 eV, is highest (0.47) at the lower end of that range. Within 1.5 eV of the Fermi level it is lowest (0.20) at +1.40 eV.", "The remaining notes are on the crystal's structure and ground state.", "Another structure of this formula, one built by analogy with a form of CeCu₃Al₂, in space group Cmmm, lies 11 meV per atom below the crystal."]}, "run_times": {"this_property": ["Our DFT code, r²SCAN single point with density of states, 2 runs (6 atoms, 576 k-points, 3,332-point k-mesh for the density of states): 20 to 21 s each on 4 vCPUs (AMD EPYC).", "Of these, the runs added for the analysis of the shells (methods run: r²SCAN) used 80 vCPU-seconds.", "Of these, the runs added for the analysis of the Fermi level (methods run: r²SCAN) used 84 vCPU-seconds.", "A calculation may also rest on runs that weren't added for it."]}}